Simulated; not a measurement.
{"formula": "Rb2PaI2Cl4", "space_group": "I4/mmm", "property": "orbital make-up of the electronic states", "method": {"name": "r²SCAN+rVV10, with Löwdin's projections of the states", "program": "our DFT code", "known_error": "In our tests on 61 crystals, our DFT code and VASP agreed within 0.05 eV on a centre and 1 point on a share nine times in ten, but another choice of orbitals often changes a share by 10 to 60% of itself, and typically moves a centre by 0.1 eV, or by 0.3 for an early metal's d and 0.7 for a metal's p."}, "notes": ["Our DFT code projects the states on free atoms' orbitals, made orthogonal by Löwdin's method, and our own script averages over energy, so counts and shares are approximate.", "A shell's centre is the mean energy of the middle 80% of its filled states, over all its element's atoms, and its marks are the means around their 10% and 90% points. Its count includes its share of the bonds, so a formally empty shell has one too.", "Energies are from the valence-band top, and states are counted down to −12 eV, or −17 for Rb 4p, Pa 6d, I 5p and Cl 3p. A shell may have gaps between its marks, so its centre is a mean and needn't be a level. Weight in a distant band can pull a mark far out, and the centre too.", "In reality the 5f states of Pa are much changed by spin–orbit coupling and by correlation, which are left out, so their figures are only a rough guide.", "The shares of the highest filled and the lowest empty state are means over any states that are degenerate with them. Those within 0.3 eV can differ, since a flatter band nearby can outweigh that state.", "The rest of the states lies in shells that aren't named, such as most elements' outer s, or in no orbital, as between the atoms. Most metals' empty p shells aren't projected on, so their neighbours' counts and shares take in part of that weight.", "The d shell of Pa is wide enough to take in part of the neighbours' states, so its weight in the filled states can be too high.", "These states are calculated without spin–orbit coupling, which would split I 5p and Rb 4p.", "The remaining notes are on the crystal's structure and ground state.", "Few compounds of Pa have been made, so a missing competing phase is likelier than usual.", "A partly filled 5f shell has several states in r²SCAN, and a calculation can end in one that is up to 0.1 eV per atom above the lowest, with another gap and another ranking of the magnetic orders.", "r²SCAN puts the filled 5f levels of protactinium too high and the empty ones too low, so the real gap may be much wider than r²SCAN's, as it was by 1.5 to 2 eV in our tests of three dioxides.", "With spin–orbit coupling a gap in r²SCAN+rVV10 is usually too narrow, so it needn't be nearer the real one than the gap without.", "r²SCAN+rVV10 can choose the wrong magnetic order, or give one to a crystal that really has none."], "caution": "The crystal's structure or ground state is in some doubt; see the notes after the results.", "structure": {"cell": {"a": 7.578, "c": 11.341}, "sites": [["Rb", "4d", 0, 0.5, 0.25], ["Pa", "2a", 0, 0, 0], ["I", "4e", 0, 0, 0.269], ["Cl", "8h", 0.2444, 0.2444, 0]], "relaxed_in": "r²SCAN+rVV10", "starting_structure": "a calculated one from the Alexandria database"}, "values": {"filled_shells": {"Rb 4p": {"electrons_per_atom": 6.0, "centre_eV": -11.86, "lower_mark_eV": -11.9, "upper_mark_eV": -11.8}, "Pa 6d": {"electrons_per_atom": 2.3, "centre_eV": null, "lower_mark_eV": null, "upper_mark_eV": -3.4}, "Pa 5f": {"electrons_per_atom": 1.9, "centre_eV": -1.48, "lower_mark_eV": -4.0, "upper_mark_eV": 0.0}, "I 5p": {"electrons_per_atom": 5.4, "centre_eV": -2.93, "lower_mark_eV": -4.3, "upper_mark_eV": -2.5}, "Cl 3p": {"electrons_per_atom": 5.4, "centre_eV": -4.16, "lower_mark_eV": -5.1, "upper_mark_eV": -3.2}}, "shares_within_0.3_eV_of_the_valence_band_top_percent": {"Pa 5f": 100}, "shares_within_0.3_eV_of_the_conduction_band_bottom_percent": {"Pa 5f": 86, "Cl 3p": 7, "I 5p": 4, "the rest": 3}, "shares_of_the_highest_filled_state_percent": {"Pa 5f": 100}, "shares_of_the_lowest_empty_state_percent": {"Pa 5f": 87, "I 5p": 6, "Cl 3p": 4, "the rest": 3}}, "ground_state": {"method": "r²SCAN+rVV10", "program": "our DFT code", "energy_above_hull_meV_per_atom": 24, "magnetic_order": "antiferromagnetic", "kind_of_order_is_decided_in_this_method": false}, "notes_on_the_results": {"notes": ["Part of Pa 6d lies far down, among the s bands, which pull its lower mark down to −16.1 eV, and can pull its centre too, which comes out at −6.26 eV, so neither is given as a value.", "The highest energy at which Rb 4p holds most of the states is −11.75 eV, and the next band begins 6.25 eV above that.", "The remaining notes are on the crystal's structure and ground state.", "The ground state's moments on protactinium are the spins alone, without the orbital moments that spin–orbit coupling brings. The real moments on protactinium, and their order, may be quite different, or they may vanish.", "The magnetic order is undecided, since the lowest states are too close to rank with confidence. The spins lie 7.6 Å or more apart and hardly couple, so they would be paramagnetic at all but the lowest temperatures.", "The gap depends on the order: in r²SCAN+rVV10 and on the same k-points, another state, with a net moment of 1.0 μB per formula unit, has a gap that is 0.06 eV narrower."]}, "run_times": {"this_property": ["Our DFT code, r²SCAN+rVV10 single point with density of states (18 atoms, 48 k-points, 320-point k-mesh for the density of states, spin-polarised): 47 s on 16 vCPUs (Intel Xeon)."]}}